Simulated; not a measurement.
{"formula": "Ba6IrS2Br3", "space_group": "C2/m", "property": "magnetic ground state among collinear orders", "method": {"name": "r²SCAN+rVV10", "program": "dft", "known_error": "On insulators without a U in our tests, it told rightly whether a magnet has a net moment or is an antiferromagnet in 124 of 135, missed measured ordered moments by 0.4 μB on average, and gave an order to 9 of 22 that really have none. Its competing phases and elements may have used any of our builds. Put on one zero, their energies agreed within 0.13 meV per atom in nine of ten, but about one magnetic run in fifty ended in another state."}, "notes": ["The moments are spins alone, and a site's is that within a sphere whose radius is about 0.4 of its atom's shortest bond.", "A label such as Ba1 counts that element's sites, in the structure's order.", "The values leave out spin–orbit coupling.", "The ground state's two gaps alone don't show whether spin–orbit coupling has inverted the bands."], "caution": "Some of these results are doubtful; see the notes after them.", "values": {"magnetic_order": "antiferromagnetic", "kind_of_order_is_decided_in_this_method": true, "net_moment_μB_per_formula_unit": 0.0, "site_moments_μB": {"Ba1": [0.07, -0.07], "Ba2": [0.07, -0.07, 0.05, -0.05], "Ir": [0.13, -0.13], "Br2": [0.01, -0.01]}, "list_of_orders": [{"order": "the ground state's order (spins opposed in half of the Ir–Ir pairs at 7.90 Å and none at 8.23 Å)", "energy_meV_per_magnetic_atom": -6.1}, {"order": "spins opposed in half of the Ir–Ir pairs at 7.90 Å and all at 8.23 Å", "energy_meV_per_magnetic_atom": -5.5}, {"order": "spins opposed in all of the Ir–Ir pairs at 7.90 Å and none at 8.23 Å", "energy_meV_per_magnetic_atom": -1.4}, {"order": "parallel spins", "energy_meV_per_magnetic_atom": 0}]}, "structure": {"cell": {"a": 7.965, "b": 13.646, "c": 8.228, "beta": 109.05}, "sites": [["Ba", "4i", 0.2519, 0, 0.7814], ["Ba", "8j", 0.2285, 0.1588, 0.212], ["Ir", "2a", 0, 0, 0], ["S", "4g", 0, 0.3333, 0], ["Br", "2d", 0, 0.5, 0.5], ["Br", "4h", 0, 0.1724, 0.5]], "relaxed_in": "r²SCAN+rVV10", "starting_structure": "a calculated one from the Alexandria database"}, "ground_state": {"method": "r²SCAN+rVV10", "program": "dft", "energy_above_hull_meV_per_atom": 11}, "notes_on_the_results": {"notes": ["By their coarse meshes of k-points, the list's energies can be several meV off.", "Spins are opposed in half of the Ir–Ir pairs at 7.90 Å and in all at 7.96 Å. Each spin is spread over several atoms or lies between them. The spin density's absolute value adds up to 2.04 μB per formula unit, and the moments within atomic spheres, without their signs, to 0.53. The state that counts as parallel spins has a net moment of 1.97 μB per formula unit.", "This is the lowest state found from 17 collinear starts. The list's distances and energies, per Ir, are from rougher runs with fewer k-points, on the structure relaxed from parallel spins. With the two compared states relaxed and with the full k-points, this state lies 16.4 meV per Ir below parallel spins. Most of the moment lies outside the spheres of the atoms that count as magnetic, so these energies aren't couplings between those atoms' spins. The list leaves out the starts that lost their opposed spins, or that were compared only on other k-points, and some higher states. On the structure relaxed from parallel spins, this order lies 4.0 meV per Ir below them with the full k-points, and 4.4 below them with a finer mesh.", "In its magnetic order, a distortion strains the crystal by up to 0.9% and shifts atoms by up to 0.07 Å, which is averaged out in the structure that is given.", "In r²SCAN+rVV10, a gap as narrow as this crystal's is often half the real one, or less."]}}